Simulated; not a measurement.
{"material": "Fm-3m Al(111) on Fd-3m LaNi₂(111)", "family": "joints between two conductors", "design": {"substrate": "LaNi2", "film": "Al", "fit": 1}, "method": "One abrupt interface between two stoichiometric slabs in vacuum, at 0 K, with the film strained to the substrate. Indices are on the axes of each space group's standard setting. Each crystal was relaxed beforehand in r²SCAN+rVV10 in VASP. The learned potential PET-MAD ranked its faces and endings, and with D3 chose the arrangement, and but for magnetic metals and some other magnets set the film's thinning and inner displacements and each slab's far face, which DFT holds as they are. r²SCAN+rVV10 in our DFT code (PAW, 480 eV, dipole correction) relaxed up to 6 Å on each side of the interface, and the same atoms of each slab alone, for up to three pairs of endings. The values are those of the pair with the highest work of separation less the cost of its two cuts, which is the potential's less what the bare slabs gain in DFT. That pair's bare substrate is then looked up in a table, made once beforehand, of the slabs that this library's calculations relaxed for the same cut of that face. The lowest in the same cell and on the same k-mesh is taken, unless one on another mesh, or in a smaller cell that tiles this one, is clearly lower. Any with more paired anions is passed over. The table's slab is run as it stands, in this cell and on this k-mesh, and here it's 0.27 J/m² lower than the search's own. So the work of separation, the substrate's bare levels and the contact potential are that slab's. The bare film is the search's own, and may not be its lowest.", "check_against_measurements": {"summary": "The works were compared with published values for 30 pairs. The 6 pairs of solid elements, whose values rest on estimated surface energies, were 0.27 J/m² off (root mean square), but the 24 of a metal on a carbide, nitride or boride, mostly measured as liquid drops and then raised by 28% (the median by which the solid metals' calculated surface energies exceed their liquids' measured surface tensions), were 1.3 J/m² too high on average, and their differences hardly beat predicting none (1.15 against 1.26 J/m²). The work functions of 41 faces, nearly all of elements, were 0.31 eV off, and 0.11 eV too low on average. Works between other compounds, and the distance, are unchecked. About a fifth of the library was added after this comparison: most of its magnets, ordered alloys and semimetals, every crystal of over 24 atoms, and those with Pr, Nd or a noble gas.", "properties": {"work of separation": {"bar": "missed, with an error in a change of 1.18 J/m², against a bar of 0.45 and 1.44 for predicting no change", "least_change_taken_as_resolved": "1.45 J/m²"}, "contact potential": {"bar": "missed, with an error in a change of 0.41 eV, against a bar of 0.30 and 0.82 for predicting no change", "least_change_taken_as_resolved": "0.45 eV"}}}, "warnings": ["Nothing tests how far the two crystals would react in time, or whether this interface could be grown. Other faces, endings or oxygen contents can give very different values."], "caution": "Some of these results are doubtful; see the notes after them.", "substrate": {"formula": "LaNi2", "space_group": "Fd-3m", "lattice_lengths_A": [7.277, 7.277, 7.277], "face": "(111)", "cells_in_the_ending": 1, "outer_planes_before_relaxing": "Ni, La at 0.5 Å, Ni₃ at 2.1 Å", "on_the_relaxed_bare_face": "each element's outermost atom lies at a depth of 0.0 Å for La and 0.6 Å for Ni", "bare_work_function_eV": 3.17}, "film": {"formula": "Al", "space_group": "Fm-3m", "lattice_lengths_A": [3.978, 3.978, 3.978], "face": "(111)", "cells_in_the_ending": 1, "outer_planes_before_relaxing": "Al, Al at 2.3 Å", "note": "The lattice lengths are the unstrained crystal's, and the bare levels the strained film's.", "bare_work_function_eV": 4.16}, "fit": "13 cells of Al(111) on 4 of LaNi₂(111), with [4-1-3] along [10-1], in 91.7 Å² and 150 atoms; the film is strained by +1.5% and +1.5% in the plane and −1.0% along its normal", "values": {"work_of_separation_J_per_m2": null, "shortest_distance_across_A": 2.41, "contact_potential_eV": 0.99}, "standard_errors": {}, "definitions": {"work_of_separation_J_per_m2": "The energy to part the interface into two relaxed slabs, with the film still strained.", "shortest_distance_across_A": "The shortest distance between an atom of the substrate and one of the film.", "contact_potential_eV": "The film's work function less the substrate's, on the bare faces that join."}, "search": ["LaNi₂ ends, before relaxing and in one cell of its face, in Ni, La at 0.5 Å, Ni₃ at 2.1 Å"], "other_endings": [], "bonding": "shortest distance across 2.41 Å (Al–Ni, the film's atom first); contacts within 1.17 times their covalent radii and 0.7 Å of both atoms' shortest: Al–Ni 26.2 per nm² at 2.41–2.87 Å, Al–La 7.6 per nm² at 2.94–3.13 Å", "structure": {"cell_A": [[10.291, 0.0, 0.0], [-5.145, 8.912, 0.0], [0.0, 0.0, 38.4]], "symbols": "La Ni Ni Ni La Ni La Ni Ni Ni La Ni La Ni Ni Ni La Ni La Ni Ni Ni La Ni La Ni Ni Ni La Ni La Ni Ni Ni La Ni La Ni Ni Ni La Ni La Ni Ni Ni La Ni La Ni Ni Ni La Ni La Ni Ni Ni La Ni La Ni Ni Ni La Ni La Ni Ni Ni La Ni Al Al Al Al Al Al Al Al Al Al Al Al Al Al Al Al Al Al Al Al Al Al Al Al Al Al Al Al Al Al Al Al Al Al Al Al Al Al Al Al Al Al Al Al Al Al Al Al Al Al Al Al Al Al Al Al Al Al Al Al Al Al Al Al Al Al Al Al Al Al Al Al Al Al Al Al Al Al", "substrate_atoms": 72, "positions_from_the_learned_potential_A": [[0.01, 0.01, 6.52], [1.28, 2.24, 8.04], [-1.26, 2.24, 8.04], [-2.56, 8.89, 8.05], [-5.14, 8.91, 9.63], [0.0, 2.97, 10.14], [2.57, 1.48, 10.64], [-1.29, 3.71, 12.2], [1.29, 3.71, 12.2], [0.0, 1.49, 12.2], [2.57, 1.48, 13.73], [-0.0, 0.01, 14.29], [0.07, 2.95, 14.88], [3.81, 0.74, 16.4], [1.29, 0.77, 16.4], [2.59, 2.94, 16.4], [-0.63, 2.93, 18.04], [2.57, 1.48, 18.55], [-2.56, 4.47, 6.52], [-1.3, 6.7, 8.04], [-3.83, 6.69, 8.04], [0.01, 4.44, 8.05], [-2.57, 4.45, 9.63], [-2.57, 7.42, 10.14], [0.0, 5.94, 10.64], [-3.86, 8.17, 12.2], [-1.29, 8.17, 12.2], [-2.57, 5.94, 12.2], [0.0, 5.95, 13.78], [-2.57, 4.46, 14.22], [-2.58, 7.49, 14.88], [1.33, 5.13, 16.41], [-1.24, 5.13, 16.24], [0.04, 7.42, 16.46], [-2.23, 6.91, 18.05], [0.21, 5.59, 18.48], [5.16, 0.01, 6.52], [6.42, 2.24, 8.04], [3.89, 2.24, 8.04], [2.59, 8.89, 8.05], [0.01, 8.91, 9.63], [5.15, 2.97, 10.14], [7.72, 1.48, 10.64], [3.86, 3.71, 12.2], [6.43, 3.71, 12.2], [5.15, 1.49, 12.2], [7.74, 1.48, 13.78], [-0.01, 8.9, 14.28], [5.09, 2.92, 14.87], [8.97, 0.71, 16.46], [6.34, 0.74, 16.4], [7.63, 2.96, 16.24], [5.4, 3.52, 18.03], [7.3, 1.48, 18.48], [2.59, 4.47, 6.52], [3.85, 6.7, 8.04], [1.31, 6.69, 8.04], [5.16, 4.44, 8.05], [2.58, 4.45, 9.63], [2.58, 7.42, 10.14], [5.15, 5.94, 10.64], [1.29, 8.17, 12.2], [3.86, 8.17, 12.2], [2.57, 5.94, 12.2], [5.14, 5.94, 13.78], [2.59, 4.45, 14.29], [2.57, 7.43, 14.89], [6.46, 5.28, 16.24], [3.84, 5.23, 16.46], [5.18, 7.51, 16.4], [2.58, 7.42, 18.08], [5.34, 6.3, 18.48], [8.12, 2.86, 31.88], [-0.59, 2.41, 29.58], [-0.99, 4.0, 27.31], [8.12, 2.86, 25.04], [-0.64, 2.47, 22.58], [-0.98, 4.77, 20.5], [5.35, 2.17, 31.88], [6.93, 1.72, 29.58], [6.53, 3.32, 27.31], [5.35, 2.18, 25.04], [6.93, 1.67, 22.81], [7.17, 2.91, 20.49], [7.33, 0.12, 31.88], [3.77, 8.58, 29.58], [8.51, 1.26, 27.31], [7.32, 0.12, 25.04], [3.85, 8.65, 22.87], [8.79, 0.82, 20.32], [2.58, 1.49, 31.88], [4.16, 1.03, 29.58], [3.76, 2.63, 27.31], [2.57, 1.49, 25.04], [4.19, 1.08, 22.73], [3.66, 2.61, 20.48], [-0.58, 8.34, 31.88], [1.0, 7.89, 29.58], [5.74, 0.58, 27.31], [-0.59, 8.35, 25.04], [0.87, 7.92, 22.87], [5.0, 0.42, 18.47], [1.4, 6.28, 31.88], [2.98, 5.83, 29.58], [2.57, 7.43, 27.31], [1.39, 6.29, 25.04], [3.0, 5.71, 22.87], [2.57, 7.43, 21.0], [-0.19, 0.8, 31.88], [1.39, 0.35, 29.58], [0.99, 1.95, 27.31], [-0.2, 0.8, 25.04], [1.42, 0.29, 22.73], [1.05, 1.86, 20.48], [-3.35, 7.66, 31.88], [-1.77, 7.2, 29.58], [-2.17, 8.8, 27.31], [-3.36, 7.66, 25.04], [-1.82, 7.13, 22.57], [-2.14, 8.9, 20.48], [-1.37, 5.6, 31.88], [0.2, 5.15, 29.58], [-0.2, 6.75, 27.31], [-1.38, 5.6, 25.04], [0.24, 5.17, 22.81], [0.04, 7.21, 20.32], [0.6, 3.54, 31.88], [2.18, 3.09, 29.58], [1.78, 4.69, 27.31], [0.6, 3.55, 25.04], [2.12, 3.09, 22.73], [2.26, 4.11, 18.48], [4.17, 6.97, 31.88], [5.75, 6.52, 29.58], [5.35, 8.12, 27.31], [4.16, 6.98, 25.04], [5.7, 6.54, 22.81], [-4.7, 8.82, 18.48], [6.15, 4.91, 31.88], [-2.57, 4.46, 29.58], [-2.97, 6.06, 27.31], [6.14, 4.92, 25.04], [-2.57, 4.46, 22.8], [6.64, 5.67, 20.5], [3.38, 4.23, 31.88], [4.95, 3.78, 29.58], [4.55, 5.38, 27.31], [3.37, 4.23, 25.04], [5.03, 3.78, 22.57], [4.02, 5.34, 20.32]], "relaxed_positions_A": [[0.01, 0.01, 6.52], [1.28, 2.24, 8.04], [-1.26, 2.24, 8.04], [-2.56, 8.89, 8.05], [-5.14, 8.91, 9.63], [0.0, 2.97, 10.14], [2.57, 1.48, 10.64], [-1.29, 3.71, 12.2], [1.29, 3.71, 12.2], [0.0, 1.49, 12.2], [2.58, 1.48, 13.71], [-0.01, 0.01, 14.3], [0.08, 2.94, 14.88], [3.82, 0.73, 16.41], [1.28, 0.78, 16.42], [2.6, 2.95, 16.42], [-0.64, 2.88, 18.06], [2.57, 1.49, 18.54], [-2.56, 4.47, 6.52], [-1.3, 6.7, 8.04], [-3.83, 6.69, 8.04], [0.01, 4.44, 8.05], [-2.57, 4.45, 9.63], [-2.57, 7.42, 10.14], [0.0, 5.94, 10.64], [-3.86, 8.17, 12.2], [-1.29, 8.17, 12.2], [-2.57, 5.94, 12.2], [-0.01, 5.95, 13.79], [-2.57, 4.46, 14.25], [-2.59, 7.53, 14.89], [1.35, 5.11, 16.42], [-1.22, 5.11, 16.25], [0.04, 7.42, 16.46], [-2.17, 6.9, 18.07], [0.24, 5.57, 18.5], [5.16, 0.01, 6.52], [6.42, 2.24, 8.04], [3.89, 2.24, 8.04], [2.59, 8.89, 8.05], [0.01, 8.91, 9.63], [5.15, 2.97, 10.14], [7.72, 1.48, 10.64], [3.86, 3.71, 12.2], [6.43, 3.71, 12.2], [5.15, 1.49, 12.2], [7.72, 1.48, 13.79], [-0.01, 8.91, 14.31], [5.06, 2.92, 14.88], [8.96, 0.71, 16.46], [6.32, 0.74, 16.42], [7.61, 2.96, 16.25], [5.4, 3.57, 18.07], [7.27, 1.48, 18.5], [2.59, 4.47, 6.52], [3.85, 6.7, 8.04], [1.31, 6.69, 8.04], [5.16, 4.44, 8.05], [2.58, 4.45, 9.63], [2.58, 7.42, 10.14], [5.15, 5.94, 10.64], [1.29, 8.17, 12.2], [3.86, 8.17, 12.2], [2.57, 5.94, 12.2], [5.15, 5.94, 13.79], [2.58, 4.46, 14.3], [2.57, 7.43, 14.87], [6.48, 5.29, 16.25], [3.86, 5.25, 16.45], [5.19, 7.52, 16.42], [2.57, 7.43, 18.06], [5.35, 6.32, 18.49], [8.13, 2.85, 31.94], [-0.58, 2.4, 29.64], [-0.98, 4.0, 27.37], [8.12, 2.85, 25.1], [-0.64, 2.48, 22.61], [-0.93, 4.72, 20.53], [5.36, 2.16, 31.94], [6.94, 1.71, 29.64], [6.54, 3.31, 27.37], [5.35, 2.17, 25.1], [6.94, 1.66, 22.85], [7.14, 2.91, 20.53], [7.34, 0.11, 31.94], [3.77, 8.57, 29.64], [8.52, 1.25, 27.37], [7.33, 0.11, 25.1], [3.83, 8.63, 22.91], [8.79, 0.81, 20.35], [2.59, 1.48, 31.94], [4.17, 1.03, 29.64], [3.77, 2.62, 27.37], [2.58, 1.48, 25.1], [4.18, 1.05, 22.76], [3.7, 2.56, 20.49], [-0.58, 8.33, 31.94], [1.0, 7.88, 29.64], [5.75, 0.57, 27.37], [-0.59, 8.34, 25.1], [0.9, 7.91, 22.91], [4.97, 0.46, 18.52], [1.4, 6.28, 31.94], [2.98, 5.82, 29.64], [2.58, 7.42, 27.37], [1.39, 6.28, 25.1], [3.0, 5.74, 22.91], [2.57, 7.42, 21.0], [-0.18, 0.79, 31.94], [1.4, 0.34, 29.64], [1.0, 1.94, 27.37], [-0.19, 0.8, 25.1], [1.4, 0.3, 22.76], [1.06, 1.91, 20.5], [-3.35, 7.65, 31.94], [-1.77, 7.2, 29.64], [-2.17, 8.79, 27.37], [-3.36, 7.65, 25.1], [-1.81, 7.14, 22.63], [-2.2, 8.86, 20.49], [-1.37, 5.59, 31.94], [0.21, 5.14, 29.64], [-0.19, 6.74, 27.37], [-1.38, 5.6, 25.1], [0.25, 5.17, 22.85], [0.03, 7.22, 20.36], [0.61, 3.53, 31.94], [2.19, 3.08, 29.64], [1.79, 4.68, 27.37], [0.6, 3.54, 25.1], [2.14, 3.09, 22.76], [2.26, 4.09, 18.52], [4.17, 6.96, 31.94], [5.75, 6.51, 29.64], [5.35, 8.11, 27.37], [4.16, 6.97, 25.1], [5.68, 6.53, 22.85], [-4.67, 8.81, 18.53], [6.15, 4.91, 31.94], [-2.56, 4.45, 29.64], [-2.96, 6.05, 27.37], [6.14, 4.91, 25.1], [-2.58, 4.47, 22.82], [6.66, 5.74, 20.53], [3.38, 4.22, 31.94], [4.96, 3.77, 29.64], [4.56, 5.37, 27.37], [3.37, 4.22, 25.1], [5.02, 3.77, 22.62], [4.01, 5.33, 20.36]], "largest_force_eV_per_A": 0.02}, "notes_on_the_results": {"warnings": ["The joined cell has rearranged, moving an atom of Al in Al by 2.2 Å, and another search could end elsewhere.", "The crystals have begun to react or mix, and the values include that. These atoms have lost at least half of their shortest bonds to their own crystal, and are bonded to the other: 3 Al of Al (from Al to Ni).", "Alone, the slab of LaNi₂ has rearranged, moving an atom of La by 3.1 Å. Its bare levels are that slab's, and the work is measured against it.", "The method joins the film to the table's slab again only where under 0.5 J/m² of work is left, so this joined cell is the search's own, and may not be the lowest. A lower one would have a higher work, and could have another line-up and dipole.", "The comparison with measurements had each search's own bare slabs and joined cell, so it doesn't test a work that is found this way."], "why_null": "Values of work_of_separation_J_per_m2 that aren't known to be sound are left out."}, "run_times": ["structure search with the learned potential PET-MAD and D3 (150 atoms): 467 s on 16 vCPUs (AMD EPYC).", "r²SCAN+rVV10 relaxation of a slab in our DFT code, 2 runs (72 to 150 atoms): 392 to 1,523 s each on 16 vCPUs (AMD EPYC).", "r²SCAN+rVV10 single point of a slab in our DFT code, 2 runs (72 to 150 atoms): 447 to 3,450 s each on 16 vCPUs (AMD EPYC).", "r²SCAN+rVV10 relaxation of a slab in our DFT code (78 atoms): 23 s on 16 vCPUs (AMD EPYC).", "r²SCAN+rVV10 single point of a slab in our DFT code (78 atoms): 19 s on 16 vCPUs (AMD EPYC).", "r²SCAN+rVV10 single point of the table's slab in our DFT code (72 atoms): 684 s on 16 vCPUs (AMD EPYC)."]}